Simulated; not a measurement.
{"formula": "PtSe2", "space_group": "R-3m", "property": "Bader charges", "method": {"name": "r²SCAN+rVV10, with Bader's analysis of the density", "program": "our DFT code", "known_error": "In our tests on over 100 crystals, our DFT code's and VASP's mean charges of an element differed by 0.01 e in the median, and by about 0.3 e at most, in perchlorates, where our DFT code's match a calculation with all the electrons."}, "notes": ["A Bader charge is not an oxidation state: in a salt it's usually smaller, and in an alloy it also counts how the atoms share the space.", "Our own script averages the atoms' charges, and gives any maximum of the density on a bond between two like atoms of a non-metal or metalloid to those atoms.", "The values leave out spin–orbit coupling."], "caution": "The crystal's structure or ground state is in some doubt; see the notes after the results.", "structure": {"cell": {"a": 3.708, "c": 33.216}, "sites": [["Pt", "6c", 0, 0, 0.0804], ["Se", "6c", 0, 0, 0.2132], ["Se", "6c", 0, 0, 0.3745]], "relaxed_in": "r²SCAN+rVV10", "starting_structure": "a calculated one from the Open Quantum Materials Database"}, "values": {"mean_charges_e": {"Pt": 0.17, "Se": -0.09}, "mean_basin_volumes_Å3": {"Pt": 17.8, "Se": 24.1}}, "ground_state": {"method": "r²SCAN+rVV10", "program": "our DFT code", "energy_above_hull_meV_per_atom": 5, "magnetic_order": "none"}, "notes_on_the_results": {"notes": ["The remaining notes are on the crystal's structure and ground state.", "The crystal lies 5 meV per atom above another structure of this formula, a measured one (COD 1539198) in space group P-3m1.", "In r²SCAN+rVV10, a gap as narrow as this crystal's is often half the real one, or less."]}, "run_times": {"this_property": ["Our DFT code, r²SCAN+rVV10 single point with Bader charges (6 atoms, 432 k-points): 12 s on 4 vCPUs (AMD EPYC)."]}}